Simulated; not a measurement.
{"formula": "SbSI", "space_group": "Pnma", "property": "the gap and the moments in HISS, a hybrid with two range separations", "method": {"name": "a middle-range hybrid, starting from the crystal as relaxed in r²SCAN+rVV10", "program": "dft", "run_in": "HISS", "in_general": "HISS has exact exchange only at middle range (Lucero et al., 2012). Spin–orbit coupling and zero-point motion are left out. Allowing for those, in our tests it usually beat HSE06 in main-group semiconductors above 1.5 eV (tetrahedral ones mostly within 0.3), copper and silver halides, and wide-gap ionic crystals, though there it stays too narrow. Narrower gaps were too wide, and transition-metal oxides' by up to 3 eV. The DFT code gives the levels and the moments, and our own scripts find the band edges among them.", "caveats": ["Spin–orbit coupling, which is left out, may narrow this gap. In our tests on 207 iodides, pooled over methods from PBE and r²SCAN to hybrids and G₀W₀, it took 0.2 eV off the gap in the median, and up to 0.5.", "The authors of HISS fitted its three parameters partly to the band gaps of a small set of solids, and this crystal may have been among them."]}, "notes": ["The DFT code calculated the crystal as relaxed in r²SCAN+rVV10, with no atom moved, in HISS, which has exact exchange only at middle range, on PBE: at most 36%, where two electrons are 0.8 Å apart, and none where they meet or are far apart."], "values": {"band_gap_by_HISS_in_eV": 2.52, "excess_of_the_least_direct_gap_over_the_band_gap_by_HISS_in_eV": 0.15}, "structure": {"cell": {"a": 8.633, "b": 4.087, "c": 10.227}, "sites": [["Sb", "4c", 0.1176, 0.25, 0.1238], ["S", "4c", 0.346, 0.25, 0.4548], ["I", "4c", 0.0088, 0.25, 0.6731]], "relaxed_in": "r²SCAN+rVV10", "starting_structure": "a measured one from the Crystallography Open Database"}, "notes_on_the_results": {"notes": ["Band gap (HISS): 2.52 eV, indirect, from a point near k = (0, 0.2, 0) to a point near k = (0.33, 0, 0.44). The least direct gap is 2.66 eV, at a point near k = (0.25, 0, 0.38). Spin–orbit coupling, which is left out, may narrow this gap. In our tests on 207 iodides, pooled over methods from PBE and r²SCAN to hybrids and G₀W₀, it took 0.2 eV off the gap in the median, and up to 0.5. r²SCAN+rVV10's own gap is 1.88 eV, and its least direct gap is 1.96 eV. Here k is in the reciprocal axes of the conventional cell."]}, "run_times": {"this_calculation": ["HISS single point with band energies (12 atoms, 32 k-points, bands at 7 k-points): 4.0 min on 16 vCPUs (AMD EPYC)."]}}